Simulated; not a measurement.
{"formula": "Y3InN", "space_group": "Pm-3m", "property": "surface energy and work function", "of": {"face": "(1 1 0)", "termination": "half a plane of Y, with YInN at 1.70 Å beneath it as cut"}, "method": {"name": "r²SCAN on a slab", "program": "dft", "known_error": "In our r²SCAN tests, work functions were 0.2 eV too low on average and up to 0.7 (37 faces of 16 crystals), and five elements' mean surface energies within 21% of measurement; compounds' are untested."}, "notes": ["The surface stress is rough: in our test on one face of a metal, it went from 0.8 to 1.9 N/m with the mesh and the thickness.", "The cut leaves half of one plane on each side, and a face that ends in a whole plane can have very different values.", "The cut breaks 24.5 Y–Y (3.40 Å), 18.3 Y–In (3.40 Å) and 6.1 Y–N (2.40 Å) bonds per nm², for the two new faces together.", "The slab is bare and stoichiometric. A learned potential (PET-OMat) chose its cut and starting positions, from which r²SCAN relaxed it. A reconstruction may have been missed, and no other thickness was tried."], "structure": {"cell": {"a": 4.81}, "sites": [["Y", "3c", 0, 0.5, 0.5], ["In", "1a", 0, 0, 0], ["N", "1b", 0.5, 0.5, 0.5]], "relaxed_in": "r²SCAN", "starting_structure": "a calculated one, made by putting other elements into a structure from the Materials Project or the Crystallography Open Database and relaxing it with the learned potential PET-OMat", "slab": {"atoms": 25, "thickness_A": 17.0, "surface_cell": {"a": 4.81, "b": 6.8, "gamma": 90.0}}}, "values": {"surface_energy_J_per_m2": 1.46, "work_function_eV": 2.71, "tensile_surface_stress_averaged_over_directions_N_per_m": 1.5, "outer_atoms_move_out_from_slab_middle_A": {"Y": -0.26}}, "ground_state": {"method": "r²SCAN", "program": "dft", "energy_above_hull_meV_per_atom": 0, "magnetic_order": "none"}, "run_times": {"this_property": ["The learned potential PET-OMat, first guess at the structure, which DFT may not use (5 atoms): 9 s on 4 vCPUs (Intel Xeon).", "The learned potential PET-OMat, screening and relaxations of candidate slabs, 3 runs (at most 112 atoms): from 25 s (1 face) to 1.9 min (7 faces) on 16 vCPUs, summing to 3.0 min.", "r²SCAN relaxation in a fixed cell (15 atoms, 64 k-points, cell with vacuum, 5 steps): 47 s on 4 vCPUs (Intel Xeon Platinum 8488C).", "r²SCAN relaxation in a fixed cell, 3 runs (cell with vacuum): from 39 s (25 atoms, 48 k-points, 4 steps) to 2.0 min (60 atoms, 24 k-points, 6 steps) on 16 vCPUs (AMD EPYC), summing to 3.4 min.", "r²SCAN single point, 4 runs: from 12 s (5 atoms, 2,016 k-points) to 63 s (15 atoms, 144 k-points, cell with vacuum) on 4 vCPUs, summing to 2.3 min.", "r²SCAN single point, 4 runs: from 20 s (10 atoms, 960 k-points) to 79 s (60 atoms, 40 k-points, cell with vacuum) on 16 vCPUs (AMD EPYC), summing to 2.9 min.", "Together these used 2.7 vCPU-hours.", "These runs were for 4 cuts of its faces together."]}}